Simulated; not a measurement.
{"formula": "Hf2BCl2", "space_group": "R-3m", "property": "Bader charges", "method": {"name": "r²SCAN+rVV10, with Bader's analysis of the density", "program": "our DFT code", "known_error": "In our tests on over 100 crystals, our DFT code's and VASP's mean charges of an element differed by 0.01 e in the median, and by about 0.3 e at most, in perchlorates, where our DFT code's match a calculation with all the electrons."}, "notes": ["A Bader charge is not an oxidation state: in a salt it's usually smaller, and in an alloy it also counts how the atoms share the space.", "Our own script averages the atoms' charges, and gives any maximum of the density on a bond between two like atoms of a non-metal or metalloid to those atoms.", "Electrons between the atoms, as in an electride, count as an atom's unless the density has a maximum there.", "The values leave out spin–orbit coupling."], "values": {"mean_charges_e": {"Hf": 1.84, "B": -2.22, "Cl": -0.73}, "mean_basin_volumes_Å3": {"Hf": 12.8, "B": 16.1, "Cl": 25.6}}, "structure": {"cell": {"a": 3.456, "c": 26.927}, "sites": [["Hf", "6c", 0, 0, 0.3795], ["B", "3a", 0, 0, 0], ["Cl", "6c", 0, 0, 0.2228]], "relaxed_in": "r²SCAN+rVV10", "starting_structure": "a calculated one from the Alexandria database"}, "ground_state": {"method": "r²SCAN+rVV10", "program": "our DFT code", "energy_above_hull_meV_per_atom": 0, "magnetic_order": "none"}, "run_times": {"this_property": ["Our DFT code, r²SCAN+rVV10 single point with Bader charges (5 atoms, 1,024 k-points): 20 s on 4 vCPUs (Intel Xeon)."]}}